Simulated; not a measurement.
{"formula": "PbS2", "space_group": "I4/mcm", "property": "band gap under pressure", "method": {"name": "r²SCAN, from cells of slightly less and more volume with the shape and atoms relaxed, at 0 K", "program": "dft", "known_error": "In our tests of r²SCAN on nine mostly stiff crystals without moments, the gap's dE/d ln V was on average 1.0 eV from the measured one and its dE/dP 7 meV per GPa, though a soft crystal's error per GPa can be many times that."}, "notes": ["The remaining notes are on the crystal's structure and ground state.", "Without spin–orbit coupling, the gap in r²SCAN of a compound of Pb, Bi or Po can be far wider than the real one, as it is in PbTe and Bi₂Te₃.", "With spin–orbit coupling a gap in r²SCAN is usually too narrow, so it needn't be nearer the real one than the gap without."], "caution": "Some of these results are doubtful; see the notes after them.", "structure": {"cell": {"a": 6.153, "c": 7.552}, "sites": [["Pb", "4a", 0, 0, 0.25], ["S", "8h", 0.1194, 0.6194, 0]], "relaxed_in": "r²SCAN", "starting_structure": "a calculated one from the Materials Project"}, "values": {"gap_slope_with_pressure_meV_per_GPa": -58.3, "gap_slope_with_log_volume_eV": 3.35, "least_direct_gap_slope_with_log_volume_eV": 0.16, "hydrostatic_bulk_modulus_GPa": 57.4}, "ground_state": {"method": "r²SCAN", "program": "dft", "energy_above_hull_meV_per_atom": 45, "band_gap_eV": 0.28, "band_gap_with_spin_orbit_eV": 0.0, "magnetic_order": "none"}, "notes_on_the_results": {"notes": ["With 1% less and more volume (steps of 0.01 in ln V), and the shape and atoms relaxed, the pressure changes by +0.59 and −0.56 GPa, which is a bulk modulus of 57.4 GPa. Each 1% of volume changes a by 0.30% and c by 0.40%.", "The r²SCAN gap changes by −34 meV when squeezed and by +33 meV when stretched, so dE/d ln V is 3.35 eV and dE/dP is −58.3 meV per GPa.", "The least direct gap changes by −3 meV when squeezed and by 0 meV when stretched, so its dE/d ln V is 0.16 eV and its dE/dP is −2.9 meV per GPa. The two sides differ, so that slope is rough.", "A slope of under 1 eV in the volume is within the method's error, so even its sign is unsure.", "Spin–orbit coupling closes the gap in r²SCAN, so these values, which leave it out, may be far off."]}, "run_times": {"this_property": ["r²SCAN relaxation in a fixed cell, 5 runs (6 atoms, 7×7×7 k-mesh): from 5 s (2 steps) to 9 s (1 step) on 4 vCPUs (AMD EPYC), summing to 34 s.", "r²SCAN single point with band energies, 3 runs (6 atoms, 144 k-points): from 5 s (bands at 93 k-points) to 5 s (bands at 98 k-points) on 4 vCPUs (AMD EPYC), summing to 15 s.", "Together these used 3.3 vCPU-minutes."]}}